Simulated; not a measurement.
{"title": "The resistivity that dilute Ga adds to MoSi2", "method": "Plane-wave PAW DFT in our DFT code, at 570 eV with a Fermi–Dirac smearing of 0.1 eV. In a small cell of 81 sites, r²SCAN relaxed each defect from one or more shaken starts with no symmetry, and the lowest end was searched for lower electronic and magnetic states in each functional but LAK, which is run without spin, and only where r²SCAN finds no moment. A moment that gains under 0.01 eV is dropped. That form, and up to two within 0.2 eV of it, were then relaxed with their symmetry held in a large cell of 225 sites at the crystal's own lattice, which chose between them. The resistivity is that of a lone defect in the infinite metal, to all orders in the large cell's self-consistent potential (on 4×4×4 k-points), and is averaged over its equivalent sites and orientations. One at.% is one defect for each 100 of the crystal's atoms. PBEsol, RPBE and LAK take the same structure, scaled to their own volume of the crystal. It's the cold, dilute limit, with no phonons, clusters or Kondo effect, and with no spin–orbit coupling unless that is named.", "our tests": "In our r²SCAN tests on about ten symmetric defects in six good metals, a denser mesh or a smearing of 0.04 eV changed the resistivity by at most 2%, and a cell of half the size by at most 4% (or 5% for one very weak scatterer). On 28 impurities' places, about twice as many fresh starts of the same kinds found nothing lower by more than about 0.01 eV, but other kinds of start often did. The functionals' spread is no bound on the error. Where H, B, C, N, O, F, P, S, Cl or Ar stands for a host atom, it was also searched from farther off that site. That found a lower form or pair at about one site in five, as their records say. Other guests had that search only in a few roomy hosts. About 600 of the searched sites also had a wider search in VASP, which led to a still lower form or pair at about 4% of them, so some of the rest probably have one too.", "lab check": "This method passed its lab check on elemental metals. The main method differed from the measured residual resistivities of 67 solutes and vacancies, in 12 elemental metals, by 30% on average, where our limit for passing is 35%. The 6 vacancies were off by a factor of 1.6 on average (5 too high), and the 12 solutes in cobalt by a factor of 1.6 on average (11 too low). The worst was a magnetic solute, too low by a factor of 4.9 in r²SCAN, but within a quarter in three other functionals. The main method differed from 6 less certain values, among them Ru's only two, by a factor of 2.3 on average. We found no measurement for Rh, Ir or a compound.", "host": {"formula": "MoSi2", "structure": "C11b", "space group": "I4/mmm (139)", "a, b and c in r²SCAN, Å": [3.202, 3.202, 7.819]}, "defects": [{"defect": "Ga on the Mo site", "the added resistivity in the dilute limit, in µΩ·cm per at.%, as a mean over directions": {"r²SCAN": 218.0, "PBEsol": 191.0, "RPBE": 199.0, "LAK": 254.0}, "the methods' range, as % of their mean": 29, "that resistivity along each axis, in r²SCAN": {"a": 296.0, "c": 63.1}, "that resistivity from the small cell, in r²SCAN": {"relaxed": 319.0, "with the host's atoms left on their sites": 349.0}, "the relaxed defect, in r²SCAN": {"nearest atoms' distances from it, Å (and those of their sites in the perfect crystal)": ["2 Si at 2.67 (2.62)", "8 Si at 2.70 (2.60)", "4 Mo at 3.19 (3.20)"], "largest move of a host atom, Å": 0.11, "swelling of the crystal at a fixed number of sites, Å³, from the stress": 4.8, "Bader charge, e": 0.33, "host atoms' median Bader charges, e": {"Mo": 0.15, "Si": -0.08}}, "search": {"starts": 1}, "doubts": ["Some of these results are doubtful; see the notes after them."], "notes_on_the_results": {"doubts": ["Defects add very much in this crystal, as they do in semimetals. The value is only the slope at vanishing concentration, with the pure, cold crystal's Fermi level. A whole at.% would shift and blur the bands, and may add far less, as it may at room temperature.", "The small cell's value is 46% higher, so the large one's may not have converged.", "Its r²SCAN energy of formation is about 0.4 eV lower than in the small cell, and so may not have converged.", "In r²SCAN, PBEsol, RPBE and LAK the program warns that the defect's disturbance fills the supercell."]}}, {"defect": "Ga on the Si site", "the added resistivity in the dilute limit, in µΩ·cm per at.%, as a mean over directions": {"r²SCAN": 13.4, "PBEsol": 9.74, "RPBE": 11.0, "LAK": 19.0}, "the methods' range, as % of their mean": 70, "that resistivity along each axis, in r²SCAN": {"a": 14.4, "c": 11.4}, "that resistivity from the small cell, in r²SCAN": {"relaxed": 23.6, "with the host's atoms left on their sites": 27.1}, "the relaxed defect, in r²SCAN": {"nearest atoms' distances from it, Å (and those of their sites in the perfect crystal)": ["1 Si at 2.59 (2.60)", "4 Si at 2.62 (2.61)", "1 Mo at 2.64 (2.60)", "4 Mo at 2.66 (2.62)", "4 Si at 3.19 (3.20)"], "largest move of a host atom, Å": 0.04, "swelling of the crystal at a fixed number of sites, Å³, from the stress": 2.6, "Bader charge, e": 0.14, "host atoms' median Bader charges, e": {"Mo": 0.15, "Si": -0.08}}, "search": {"starts": 1}, "doubts": ["Some of these results are doubtful; see the notes after them."], "notes_on_the_results": {"doubts": ["Defects add very much in this crystal, as they do in semimetals. The value is only the slope at vanishing concentration, with the pure, cold crystal's Fermi level. A whole at.% would shift and blur the bands, and may add far less, as it may at room temperature.", "The small cell's value is 76% higher, so the large one's may not have converged.", "In r²SCAN, PBEsol, RPBE and LAK the program warns that the defect's disturbance fills the supercell."]}}], "where it sits": {"about": "Each place's energy over the lowest one's, in eV, with any host atom that it replaces returned to the crystal. Vibrations are left out, and this doesn't say how much dissolves. The energies depend on the host's chemical potentials, and are given at the two outer bounds, where one of its own point defects costs nothing. A compound that forms a second phase first can stop an eV or more short of either. A functional is left out if those defects lack it, or if in it they would form by themselves. A place that is lowest at both bounds is lowest at any composition, and otherwise these don't settle it.", "at the bound that is rich in Mo": {"on the Mo site": {"r²SCAN": 7.96, "PBEsol": 7.63, "RPBE": 7.23}, "on the Si site": {"r²SCAN": 0.0, "PBEsol": 0.0, "RPBE": 0.0}}, "at the bound that is rich in Si": {"on the Mo site": {"r²SCAN": 0.0, "PBEsol": 0.0, "RPBE": 0.0}, "on the Si site": {"r²SCAN": 0.9, "PBEsol": 0.99, "RPBE": 0.81}}, "halfway between those": {"on the Mo site": {"r²SCAN": 3.53, "PBEsol": 3.32, "RPBE": 3.21}, "on the Si site": {"r²SCAN": 0.0, "PBEsol": 0.0, "RPBE": 0.0}}}, "series": ["The resistivity of Ga in place of an atom in conductors for wiring (those whose own defects typically add over 60 µΩ·cm per at.%)", "The resistivity of foreign atoms on the Mo site of MoSi2", "The resistivity of foreign atoms on the Si site of MoSi2"], "structures, in r²SCAN": {"crystal": {"primitive vectors, Å": [[0.0, -3.2017, 0.0], [-3.2017, 0.0, 0.0], [1.6009, -1.6009, -3.9094]], "atoms, Å": ["Mo 0 0 0", "Si -1.6009 -1.6009 -1.288", "Si 0 -3.2017 -2.6215"], "supercell, in primitive vectors": [[0, 5, 0], [-5, 0, 0], [-4, 4, 3]]}, "Ga on the Mo site": {"place in the crystal, Å": [0.0, 0.0, 0.0], "nearest atoms, from there": ["Ga 0 0 0", "Si 0 0 2.674", "Si 0 0 -2.674", "Si 1.677 1.677 1.297", "Si -1.677 1.677 1.297", "Si 1.677 -1.677 1.297", "Si -1.677 -1.677 1.297", "Si -1.677 1.677 -1.297", "Si 1.677 1.677 -1.297", "Si -1.677 -1.677 -1.297", "Si 1.677 -1.677 -1.297", "Mo 0 -3.194 0", "Mo 0 3.194 0", "Mo -3.194 0 0", "Mo 3.194 0 0", "Si 0 3.213 2.613", "Si -3.213 0 2.613", "Si 3.213 0 2.613", "Si 0 -3.213 2.613", "Si 0 3.213 -2.613", "Si -3.213 0 -2.613", "Si 3.213 0 -2.613", "Si 0 -3.213 -2.613"]}, "Ga on the Si site": {"place in the crystal, Å": [-1.601, -1.601, -1.288], "nearest atoms, from there": ["Ga 0 0 -0.025", "Si 0 0 2.56", "Si 1.604 1.604 -1.34", "Si -1.604 1.604 -1.34", "Si 1.604 -1.604 -1.34", "Si -1.604 -1.604 -1.34", "Mo 1.628 -1.628 1.312", "Mo -1.628 -1.628 1.312", "Mo 1.628 1.628 1.312", "Mo -1.628 1.628 1.312", "Mo 0 0 -2.666", "Si 0 -3.185 0.005", "Si 0 3.185 0.005", "Si -3.185 0 0.005", "Si 3.185 0 0.005", "Si 0 3.201 2.579", "Si 3.201 0 2.579", "Si -3.201 0 2.579", "Si 0 -3.201 2.579", "Mo 0 3.207 -2.625", "Mo -3.207 0 -2.625", "Mo 3.207 0 -2.625", "Mo 0 -3.207 -2.625"]}}, "run_times": ["r²SCAN relaxation of the perfect crystal in our DFT code (3 atoms): 12 s on 8 vCPUs (AMD EPYC).", "r²SCAN relaxations from several starts, without symmetry, in our DFT code, 2 runs (81 atoms): 465 to 740 s each on 16 vCPUs (AMD EPYC, Intel Xeon).", "r²SCAN search for lower electronic states in our DFT code, 2 runs (81 atoms): 270 to 964 s each on 16 vCPUs (AMD EPYC 9R45, Intel Xeon).", "PBEsol stresses of the perfect crystal, for its volume, in our DFT code (3 atoms): 15 s on 8 vCPUs (AMD EPYC).", "PBEsol search for lower electronic states in our DFT code, 2 runs (81 atoms): 99 to 186 s each on 16 vCPUs (AMD EPYC, Intel Xeon 6975P-C).", "RPBE stresses of the perfect crystal, for its volume, in our DFT code (3 atoms): 17 s on 8 vCPUs (AMD EPYC).", "RPBE search for lower electronic states in our DFT code, 2 runs (81 atoms): 217 to 230 s each on 16 vCPUs (AMD EPYC 9755, Intel Xeon 6975P-C).", "r²SCAN relaxation in our DFT code, 2 runs (225 atoms): 223 to 243 s each on 16 vCPUs (AMD EPYC, Intel Xeon).", "r²SCAN residual resistivity in our DFT code, 6 runs (81 to 225 atoms): 138 to 437 s each on 16 vCPUs (AMD EPYC, AMD EPYC 9755, Intel Xeon).", "PBEsol residual resistivity in our DFT code, 2 runs (225 atoms): 403 to 538 s each on 16 vCPUs (Intel Xeon 6975P-C).", "RPBE residual resistivity in our DFT code, 2 runs (225 atoms): 257 to 314 s each on 16 vCPUs (AMD EPYC, AMD EPYC 9R45).", "LAK stresses of the perfect crystal, for its volume, in our DFT code (3 atoms): 19 s on 8 vCPUs (AMD EPYC).", "LAK residual resistivity in our DFT code (225 atoms): 246 s on 16 vCPUs (AMD EPYC).", "r²SCAN single point on the perfect supercell in our DFT code, 2 runs (81 to 225 atoms): 13 to 53 s each on 16 vCPUs (AMD EPYC).", "PBEsol single point on the perfect supercell in our DFT code (225 atoms): 41 s on 16 vCPUs (AMD EPYC).", "RPBE single point on the perfect supercell in our DFT code (225 atoms): 43 s on 16 vCPUs (AMD EPYC).", "r²SCAN stresses of the perfect crystal, for its volume, in our DFT code (3 atoms): 15 s on 8 vCPUs (AMD EPYC).", "LAK residual resistivity in our DFT code, in which at least one calculation stopped for want of memory: 434 s on 16 vCPUs (Intel Xeon 6975P-C).", "LAK residual resistivity in our DFT code (225 atoms): 37 s on one H100."]}